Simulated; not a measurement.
{"formula": "BaAuTe2", "space_group": "I-42d", "property": "band gap", "method": {"name": "HSE06, without phonons or spin–orbit coupling, but for the values that name the coupling", "program": "dft", "known_error": "In our tests HSE06 closed several narrow gaps, of up to 0.3 eV, and an optical one of 0.75 eV. A zero can also be false where the real crystal has a lower symmetry."}, "notes": ["The calculation keeps the crystal's symmetry, so it could miss a gap that needs orbitals or charges to order, or atoms to pair."], "structure": {"cell": {"a": 8.319, "c": 7.544}, "sites": [["Ba", "4a", 0, 0, 0], ["Au", "4b", 0, 0, 0.5], ["Te", "8d", 0.3276, 0.25, 0.125]], "relaxed_in": "r²SCAN+rVV10", "starting_structure": "a calculated one from the Alexandria database"}, "values": {"band_gap_eV": 0.0, "band_gap_with_spin_orbit_eV": 0.0}, "ground_state": {"method": "r²SCAN+rVV10", "program": "dft", "energy_above_hull_meV_per_atom": 103, "band_gap_eV": 0.0, "band_gap_with_spin_orbit_eV": 0.0, "magnetic_order": "none"}, "notes_on_the_results": {"notes": ["The valence and conduction bands overlap, by at least 0.25 eV.", "When HSE06 is made self-consistent with spin–orbit coupling, any gap is still under 0.05 eV."]}, "run_times": {"this_property": ["HSE06 single point with band energies (8 atoms, 4×4×4 k-mesh, bands at 6 k-points): 51 s on 16 vCPUs (Intel Xeon).", "HSE06+SOC single point with band energies (8 atoms, 4×4×4 k-mesh, bands at 1 k-point): 1.7 min on 32 vCPUs (AMD EPYC).", "Together these used 68 vCPU-minutes."]}}